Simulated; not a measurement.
{"formula": "SrAg2MnV2O8", "space_group": "C2/c", "property": "Raman spectrum", "method": {"name": "harmonic modes at Γ, from force constants by displacements in r²SCAN+U, and Raman tensors by perturbation theory in PBEsol, with Placzek's formula for a powder's areas at 532 nm and 300 K, off resonance", "program": "The DFT code, with our own scripts for the modes, their symmetries and their areas", "known_error": "In our tests on 11 magnets with a gap, ten of them with a U, half of 62 measured Raman lines were met within 1.2%, and nine in ten within 3.8%."}, "notes": ["Strongest means of largest area. Widths aren't calculated, and a narrow line may stand taller.", "At third order the DFT code takes a magnet only in a GGA without a U, whose gap is usually far too narrow, and the response may then be several times too large. So the lines' areas, the permittivity and any longitudinal frequency are unsettled, and nothing that rests on them counts as a value.", "Only a few kinds of bond are examined in naming a mode's motion, so it may also stretch others.", "Scattering by magnons is left out.", "Wavevectors q are in the reciprocal axes of the conventional cell.", "The remaining notes are on the crystal's structure and ground state.", "In our tests on oxides, the gap in r²SCAN with a U missed measured ones by 0.5 eV on average, and was about as often too wide as too narrow.", "r²SCAN+U can choose the wrong magnetic order, or give one to a crystal that really has none."], "caution": "Some of these results are doubtful; see the notes after them.", "values": {"lines_allowed_by_symmetry": 39, "strongest_line_cm-1": null, "strongest_line_percent_of_area": null, "strongest_line_efficiency_1e-9_per_cm_per_sr": null, "total_efficiency_1e-9_per_cm_per_sr": null, "lines": [{"frequency_cm-1": 42, "symmetry": "Ag", "area_percent_of_strongest": null, "kinetic_energy_and_motion": "Ag 84%"}, {"frequency_cm-1": 46, "symmetry": "Bg", "area_percent_of_strongest": null, "kinetic_energy_and_motion": "Ag 68%"}, {"frequency_cm-1": 51, "symmetry": "Ag", "area_percent_of_strongest": null, "kinetic_energy_and_motion": "Ag 69%, O 19%"}, {"frequency_cm-1": 58, "symmetry": "Bg", "area_percent_of_strongest": null, "kinetic_energy_and_motion": "Ag 95%"}, {"frequency_cm-1": 61, "symmetry": "Ag", "area_percent_of_strongest": null, "kinetic_energy_and_motion": "Ag 69%"}, {"frequency_cm-1": 67, "symmetry": "Bg", "area_percent_of_strongest": null, "kinetic_energy_and_motion": "O 77%; turns VO₄ groups"}, {"frequency_cm-1": 76, "symmetry": "Ag", "area_percent_of_strongest": null, "kinetic_energy_and_motion": "O 83%; turns VO₄ groups"}, {"frequency_cm-1": 79, "symmetry": "Bg", "area_percent_of_strongest": null, "kinetic_energy_and_motion": "Sr 53%, Ag 29%"}, {"frequency_cm-1": 99, "symmetry": "Ag", "area_percent_of_strongest": null, "kinetic_energy_and_motion": "Ag 37%, Sr 30%, O 22%"}, {"frequency_cm-1": 112, "symmetry": "Bg", "area_percent_of_strongest": null, "kinetic_energy_and_motion": "O 53%, Ag 27%"}, {"frequency_cm-1": 120, "symmetry": "Bg", "area_percent_of_strongest": null, "kinetic_energy_and_motion": "Ag 35%, Sr 35%, O 21%"}, {"frequency_cm-1": 135, "symmetry": "Bg", "area_percent_of_strongest": null, "kinetic_energy_and_motion": "Sr 47%, Ag 25%, O 20%"}, {"frequency_cm-1": 140, "symmetry": "Ag", "area_percent_of_strongest": null, "kinetic_energy_and_motion": "O 59%, V 39%; shifts VO₄ groups"}, {"frequency_cm-1": 151, "symmetry": "Bg", "area_percent_of_strongest": null, "kinetic_energy_and_motion": "O 58%, V 29%; shifts VO₄ groups"}, {"frequency_cm-1": 158, "symmetry": "Ag", "area_percent_of_strongest": null, "kinetic_energy_and_motion": "O 49%, Sr 26%, V 23%"}, {"frequency_cm-1": 170, "symmetry": "Bg", "area_percent_of_strongest": null, "kinetic_energy_and_motion": "O 73%, V 21%"}, {"frequency_cm-1": 175, "symmetry": "Ag", "area_percent_of_strongest": null, "kinetic_energy_and_motion": "O 78%; turns VO₄ groups"}, {"frequency_cm-1": 188, "symmetry": "Bg", "area_percent_of_strongest": null, "kinetic_energy_and_motion": "O 51%, V 39%; shifts VO₄ groups"}, {"frequency_cm-1": 223, "symmetry": "Ag", "area_percent_of_strongest": null, "kinetic_energy_and_motion": "O 38%, V 36%, Ag 25%; shifts VO₄ groups"}, {"frequency_cm-1": 242, "symmetry": "Bg", "area_percent_of_strongest": null, "kinetic_energy_and_motion": "O 74%, V 16%; turns VO₄ groups"}, {"frequency_cm-1": 249, "symmetry": "Ag", "area_percent_of_strongest": null, "kinetic_energy_and_motion": "O 84%; turns VO₄ groups"}, {"frequency_cm-1": 325, "symmetry": "Ag", "area_percent_of_strongest": null, "kinetic_energy_and_motion": "O 97%; bends VO₄ groups"}, {"frequency_cm-1": 327, "symmetry": "Bg", "area_percent_of_strongest": null, "kinetic_energy_and_motion": "O 90%; bends VO₄ groups"}, {"frequency_cm-1": 343, "symmetry": "Bg", "area_percent_of_strongest": null, "kinetic_energy_and_motion": "O 97%; bends VO₄ groups"}, {"frequency_cm-1": 350, "symmetry": "Bg", "area_percent_of_strongest": null, "kinetic_energy_and_motion": "O 83%, V 17%; bends VO₄ groups"}, {"frequency_cm-1": 352, "symmetry": "Ag", "area_percent_of_strongest": null, "kinetic_energy_and_motion": "O 94%; bends VO₄ groups"}, {"frequency_cm-1": 353, "symmetry": "Ag", "area_percent_of_strongest": null, "kinetic_energy_and_motion": "O 92%; bends VO₄ groups"}, {"frequency_cm-1": 364, "symmetry": "Ag", "area_percent_of_strongest": null, "kinetic_energy_and_motion": "O 83%, V 17%; bends VO₄ groups"}, {"frequency_cm-1": 384, "symmetry": "Ag", "area_percent_of_strongest": null, "kinetic_energy_and_motion": "O 84%, V 15%; bends VO₄ groups"}, {"frequency_cm-1": 385, "symmetry": "Bg", "area_percent_of_strongest": null, "kinetic_energy_and_motion": "O 91%; bends VO₄ groups"}, {"frequency_cm-1": 397, "symmetry": "Bg", "area_percent_of_strongest": null, "kinetic_energy_and_motion": "O 83%; bends VO₄ groups"}, {"frequency_cm-1": 744, "symmetry": "Bg", "area_percent_of_strongest": null, "kinetic_energy_and_motion": "O 64%, V 36%; stretches V–O antisymmetrically"}, {"frequency_cm-1": 746, "symmetry": "Ag", "area_percent_of_strongest": null, "kinetic_energy_and_motion": "O 64%, V 36%; stretches V–O antisymmetrically"}, {"frequency_cm-1": 751, "symmetry": "Bg", "area_percent_of_strongest": null, "kinetic_energy_and_motion": "O 65%, V 35%; stretches V–O antisymmetrically"}, {"frequency_cm-1": 751, "symmetry": "Ag", "area_percent_of_strongest": null, "kinetic_energy_and_motion": "O 65%, V 35%; stretches V–O antisymmetrically"}, {"frequency_cm-1": 825, "symmetry": "Bg", "area_percent_of_strongest": null, "kinetic_energy_and_motion": "O 97%; stretches V–O symmetrically"}, {"frequency_cm-1": 825, "symmetry": "Ag", "area_percent_of_strongest": null, "kinetic_energy_and_motion": "O 93%; stretches V–O"}, {"frequency_cm-1": 851, "symmetry": "Ag", "area_percent_of_strongest": null, "kinetic_energy_and_motion": "O 75%, V 25%; stretches V–O antisymmetrically"}, {"frequency_cm-1": 912, "symmetry": "Bg", "area_percent_of_strongest": null, "kinetic_energy_and_motion": "O 74%, V 26%; stretches V–O antisymmetrically"}], "optical_modes_by_where_symmetry_allows_them": {"Raman": "19Ag + 20Bg", "infrared": "21Au + 21Bu"}, "mean_electronic_permittivity_in_PBEsol": null}, "structure": {"cell": {"a": 9.764, "b": 5.605, "c": 13.789, "beta": 90.55}, "sites": [["Ag", "8f", 0.1623, 0.4484, 0.0959], ["Sr", "4e", 0, 0.9169, 0.25], ["Mn", "4a", 0, 0, 0], ["V", "8f", 0.1735, 0.4607, 0.3696], ["O", "8f", 0.0724, 0.2088, 0.3812], ["O", "8f", 0.112, 0.308, 0.9401], ["O", "8f", 0.1589, 0.097, 0.5977], ["O", "8f", 0.1677, 0.4408, 0.7536]], "relaxed_in": "r²SCAN+U (U = 1.7 eV on Mn and 1 eV on V)", "starting_structure": "a measured one from the Crystallography Open Database"}, "ground_state": {"method": "r²SCAN+U", "program": "dft", "energy_above_hull_meV_per_atom": 23, "magnetic_order": "ferromagnetic", "kind_of_order_is_decided_in_this_method": false}, "notes_on_the_results": {"notes": ["Its lines under 50 cm⁻¹ aren't counted among the strongest, in the shares or in the efficiencies. They lie close to the laser's own line, and their areas go nearly as the inverse square of an unsure frequency. As calculated, and in percent of the strongest line above 50 cm⁻¹, those areas are 3 at 42 and under 1 at 46 cm⁻¹.", "By the unsettled areas, the line of largest area above 50 cm⁻¹, at 825 cm⁻¹ and of symmetry Ag, has an efficiency of 9187 × 10⁻⁹ per cm and steradian, and 60% of the area of all the lines above 50 cm⁻¹. Together, they have 15210 × 10⁻⁹ per cm and steradian.", "In the vibration at 825 cm⁻¹, with the largest move of an atom taken as 0.1 Å, the first-order changes of length include −0.01 to +0.11 Å for V–O (1.69 to 1.73 Å long, and changing most at 1.72), −0.09 to −0.07 Å for Mn–O (2.12 to 2.21 Å long, and changing most at 2.12), −0.02 to 0.00 Å for Ag–O (2.26 to 2.68 Å long, and changing most at 2.34) and −0.04 to 0.00 Å for Sr–O (2.53 to 2.62 Å long, and changing most at 2.53).", "For the three strongest lines above 50 cm⁻¹ by the unsettled areas, the sites with at least 15% of the kinetic energy are: O3 (39%), O2 (27%) and O1 (26%) in the Ag line at 825 cm⁻¹; O4 (72%) and V (25%) in the Ag line at 851 cm⁻¹; O4 (33%), O2 (23%) and O3 (16%) in the Ag line at 249 cm⁻¹. An element's sites are numbered in the structure's order.", "With a least direct gap of only 1.22 eV in PBEsol, the Raman strengths are rough, and in our test a gap of 1.2 eV gave ZnO the wrong strongest line. They grow fast as a gap narrows, so any error in the gap shows in them, and a laser of 2.33 eV that is near the real gap, or above it, gives other strengths, by resonance.", "Its harmonic spectrum, by frozen waves, has a mode of 25i cm⁻¹ at the zone-boundary point q = (1, 0, 0), so the crystal may distort at 0 K, and all of this is for the undistorted structure.", "The remaining notes are on the crystal's structure and ground state.", "The magnetic order is undecided, since the lowest states are too close to rank with confidence."]}, "run_times": {"this_property": ["r²SCAN+U finite-difference Γ-point phonons with their ground state (28 atoms, 50 k-points, spin-polarised): 41 min on 16 vCPUs (AMD EPYC).", "PBEsol single point, 2 runs (28 atoms, 30 k-points, spin-polarised): 54 to 64 s each on 4 vCPUs (Intel Xeon).", "PBEsol single point (28 atoms, 120 k-points, spin-polarised): 54 s on 16 vCPUs (Intel Xeon).", "PBEsol DFPT Raman tensors and χ⁽²⁾ with their ground state (28 atoms, 32 k-points, 256-point k-mesh for the field's response in a reduced basis, spin-polarised): 2.1 h on 32 vCPUs (Intel Xeon).", "PBEsol single point with band energies, 2 runs (28 atoms, 120 k-points, spin-polarised): 67 s (bands at 106 k-points) and 70 s (bands at 10 k-points) on 16 vCPUs (Intel Xeon).", "Together these used 80 vCPU-hours."]}}